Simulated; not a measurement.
{"formula": "Y2WCoSi2C", "space_group": "Cm", "property": "optical response and colour of a metal", "method": {"name": "r²SCAN", "program": "dft", "known_error": "In our tests on 21 metals, its reflectance near 633 nm missed the measured one by 4 percentage points in the median, but by 19 to 28 in copper, TiN and AuAl₂, and in an earlier test by 38 in VN."}, "notes": ["The spectrum is that of independent particles, without local fields or spin–orbit coupling. The free electrons' damping isn't calculated, but taken as 0.1 eV. The transitions between bands are smeared by 0.1 eV, and their lifetimes, which would smooth peaks and dips, are left out.", "A reflectance is a flat surface's at normal incidence, and the colour is that of its mirror reflection in daylight. They and ε are means over polarisations. The film is free-standing and has that mean ε, and the sunlight is AM1.5G. The sphere is far smaller than the wavelength, and a value for a range is a mean over photon energy.", "The lowest plasmon is taken as the first energy at which ε₁ rises through zero with an ε₂ under 2, or under 5 if that zero is sharp. The strongest peak of energy loss can lie far higher. Over 8 eV ε₁ often grazes zero, so the plasmon can be many eV wide, and another zero could have counted. Its energy hasn't been tested against measurement.", "The remaining notes are on the crystal's structure and ground state.", "r²SCAN puts the magnetic metals Cr, Fe and Co too low in energy beside many of their compounds, so one that has been made can seem unstable, most of all where that element is among its competing phases."], "values": {"unscreened_plasma_energy_of_free_electrons_eV": 2.42, "least_unscreened_plasma_energy_over_polarisations_eV": 2.21, "polarisation_of_plasmon_and_onset": "in the direction in which the crystal conducts best", "lowest_plasmon_eV": 17.27, "interband_onset_eV": null, "reflectance_percent": {"450 nm": 47, "550 nm": 46, "633 nm": 48, "650 nm": 48}, "permittivity_at_633_nm": {"ε1": 7.0, "ε2": 18}, "interband_ε2": {"0.5 eV": 46, "0.75 eV": 25, "1 eV": 27, "1.25 eV": 24, "1.5 eV": 18, "2 eV": 18, "3 eV": 14, "5 eV": 8.4}, "colour_CIELAB": {"L*": 74, "a*": 2, "b*": 0, "C*": 2}, "sunlight_absorbed_by_an_opaque_piece_percent": 50, "daylight_through_a_10_nm_film_percent": 26, "width_of_hyperbolic_range_eV": 0.0, "absorption_of_a_small_sphere_in_water_um2_per_um3": {"400 to 700 nm": 13, "700 to 1350 nm": 5.2}, "mean_interband_ε2_from_800_to_2500_nm": 26}, "structure": {"cell": {"a": 10.877, "b": 3.883, "c": 6.954, "beta": 128.02}, "sites": [["Y", "2a", 0, 0, 0], ["Y", "2a", 0.1362, 0, 0.5947], ["W", "2a", 0.369, 0, 0.2088], ["Co", "2a", 0.7722, 0, 0.3838], ["Si", "2a", 0.4068, 0, 0.597], ["Si", "2a", 0.7011, 0, 0.9799], ["C", "2a", 0.577, 0, 0.3041]], "relaxed_in": "r²SCAN", "starting_structure": "a calculated one from the Open Quantum Materials Database"}, "ground_state": {"method": "r²SCAN", "program": "dft", "energy_above_hull_meV_per_atom": 75, "magnetic_order": "none"}, "notes_on_the_results": {"notes": ["The free electrons' plasma energy is 2.42 eV (2.6 along b, 2.4 at 19° from a and 2.2 at 57° from c). The plasmon is given for light polarised in the direction in which the crystal conducts best. That polarisation's ε₁ first rises through zero at 0.33 eV, but with an ε₂ of 55 that is too damped to count as a plasmon. The lowest zero that is sharp, or has little loss, is the plasmon at 17.27 eV.", "Up to 8 eV, the mean ε₂ of the transitions between bands has a local peak of 47 at 0.5 eV. For light polarised in the direction in which the crystal conducts best, the ε₂ of the transitions between bands is already over 1 at 0.3 eV, the lowest energy that is looked at, so no onset is given. A clear window, in which it stays under 1 just above the plasmon, is looked for only where the plasmon lies under 5 eV.", "At 633 nm, depending on the polarisation, the reflectance runs from 47 to 50%, a contrast of 3 points.", "The absorption of a small sphere of it in water has no strong, clear peak between 0.5 and 5 eV, but rises to 52 μm² per μm³ by 5 eV. The sphere's plasmon needs ε₁ near −3.5 and a small ε₂.", "From 4.14 eV to 6.01 eV, ε₁ is negative for one polarisation and positive for another, and that is the widest of several such stretches. But to count as hyperbolic it has to be larger in size than ε₂ in both, and no such range is 0.05 eV wide. Within that stretch it comes nearest at 5.28 eV, where ε is −1.2 + 8.9i at 22° from a and 1.0 + 7.6i along b."]}, "run_times": {"this_property": ["r²SCAN single point with independent-particle optics (7 atoms, 540 k-points, 88 bands, k·p interpolation between the k-points): 2.1 min on 4 vCPUs (Intel Xeon)."]}}